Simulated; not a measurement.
{"formula": "Bi2Sn2O7", "space_group": "Fd-3m", "property": "quasiparticle band gap", "method": {"name": "G₀W₀ from r²SCAN, without phonons or spin–orbit coupling, but for the values that name the coupling", "program": "dft", "known_error": "In our tests on nine simple compounds of Tl, Pb or Bi, G₀W₀ from r²SCAN was 0.3 eV too wide on average with spin–orbit coupling."}, "notes": ["For the gap with spin–orbit coupling, each band edge is moved as the coupling moves it in r²SCAN.", "Excitons absorb light below this gap: by some tens of meV in a covalent semiconductor, by up to several tenths of an eV in an oxide, and by 1 to 4 eV where molecular ions or separate groups, such as NO₂⁻ or VO₄³⁻, hold them.", "The DFT code gives the quasiparticle levels, and our own scripts extrapolate them in plane waves and k-points and interpolate them onto a denser mesh of k-points.", "Coordinates of k are in the reciprocal axes of the conventional cell.", "The remaining notes are on the crystal's structure and ground state.", "A real form can lie above another if it is made at high pressure or temperature. DFT can also misrank two forms, as r²SCAN puts rutile above anatase, and hcp Co above bcc."], "caution": "The crystal's structure or ground state is in some doubt; see the notes after the results.", "values": {"band_gap_eV": 4.05, "gap_type": "indirect", "valence_top_at": "X", "conduction_bottom_at": "Γ", "least_direct_gap_eV": 4.43, "least_direct_gap_at": "near k = (0.89, 0, 0)", "numerical_error_eV": 0.1, "quasiparticle_weight_at_valence_top": 0.77, "quasiparticle_weight_at_conduction_bottom": 0.83, "gap_between_the_same_states_in_r²SCAN_eV": 3.14, "gap_between_the_same_states_with_bare_exchange_eV": 10.5, "band_gap_with_spin_orbit_eV": 3.6, "least_direct_gap_with_spin_orbit_eV": 3.92}, "measured": ["Measured on Bi2Sn2O7 (phase not stated): optical gap 2.79 eV (powder, direct-transition Tauc plot, UV-vis diffuse reflectance)."], "structure": {"origin_choice": 2, "cell": {"a": 10.625}, "sites": [["Bi", "16c", 0, 0, 0], ["Sn", "16d", 0.5, 0.5, 0.5], ["O", "8a", 0.125, 0.125, 0.125], ["O", "48f", 0.4191, 0.125, 0.125]], "relaxed_in": "r²SCAN", "starting_structure": "a calculated one from the Materials Project"}, "ground_state": {"method": "r²SCAN", "program": "dft", "energy_above_hull_meV_per_atom": 22, "band_gap_eV": 3.14, "band_gap_with_spin_orbit_eV": 2.69, "magnetic_order": "none"}, "notes_on_the_results": {"notes": ["On 16 k-points, with the screening and the empty bands cut off at 100 eV, G₀W₀'s gap is an unconverged 3.55 eV. Extrapolating the mesh, from 8 and 16 points, changes that by +0.01 eV. Extrapolating the basis, by runs with harder PAW files and cutoffs of up to 260 eV on a coarser mesh, and by a remainder that is fitted to higher cutoffs in small cells, changes it by +0.50 eV. The numerical error is about ±0.10 eV, mostly from the basis.", "The remaining notes are on the crystal's structure and ground state.", "The crystal lies 22 meV per atom above another structure of this formula, one from OQMD in space group Cc."]}, "run_times": {"this_property": ["G₀W₀@r²SCAN quasiparticle energies with their ground state, 5 runs (22 atoms): from 9 s (1 k-point, 781 bands, 100 eV screening cutoff) to 26 s (16 k-points, 781 bands, 100 eV screening cutoff) on 4 vCPUs (AMD EPYC), summing to 79 s.", "G₀W₀@r²SCAN quasiparticle energies with their ground state (22 atoms, 1 k-point, 2,987 bands, 260 eV screening cutoff): 28 s on 16 vCPUs (AMD EPYC).", "r²SCAN single point with band energies (22 atoms, 3×3×3 k-mesh, bands at 1 k-point): 6 s on 4 vCPUs (AMD EPYC).", "r²SCAN+SOC single point with band energies (22 atoms, 3×3×3 k-mesh, with a search for the band edges over many further k-points): 13 s on 16 vCPUs (AMD EPYC).", "Together these used 17 vCPU-minutes."]}}